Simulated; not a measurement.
{"formula": "CaTe2O5", "space_group": "P2_1/c", "property": "relaxed structure and ground state", "method": {"name": "BLYP", "program": "dft", "in_general": "The crystal is relaxed with density functional theory in a plane-wave PAW code, using BLYP, a GGA functional, with spin. DFT starts from a learned potential's guess (PET-MAD or PET-OMat) where that lies near the starting structure, and from the starting structure too where the guess goes far. A few collinear magnetic orders are tried wherever a moment survives, and the relaxation keeps the starting symmetry unless such an order lowers it. All this is at 0 K, for perfectly ordered crystals, without zero-point energy, spin–orbit coupling, a Hubbard U or long-range dispersion forces."}, "values": {"volume_Å3_per_atom": 19.74, "density_g_per_cm3": 3.95, "formation_energy_eV_per_atom": -1.657, "band_gap_eV": 3.7, "least_direct_gap_eV": 3.72, "magnetic_order": "none"}, "structure": {"cell": {"a": 10.008, "b": 6.083, "c": 11.223, "beta": 112.43}, "sites": [["Ca", "4e", 0.0406, 0.1853, 0.1454], ["Te", "4e", 0.2419, 0.673, 0.2029], ["Te", "4e", 0.3506, 0.1351, 0.4837], ["O", "4e", 0.1131, 0.6472, 0.5733], ["O", "4e", 0.1151, 0.527, 0.2664], ["O", "4e", 0.221, 0.4984, 0.8314], ["O", "4e", 0.2176, 0.0915, 0.5862], ["O", "4e", 0.4591, 0.6137, 0.079]], "relaxed_in": "BLYP", "starting_structure": "a measured one from the Crystallography Open Database", "before_relaxation": {"space_group": "P2_1/c", "cell": {"a": 9.382, "b": 5.709, "c": 11.132, "beta": 115.11}, "sites": [["Ca", "4e", 0.0191, 0.2031, 0.139], ["Te", "4e", 0.264, 0.678, 0.2205], ["Te", "4e", 0.3491, 0.1447, 0.4904], ["O", "4e", 0.1183, 0.6442, 0.5884], ["O", "4e", 0.1455, 0.5105, 0.2882], ["O", "4e", 0.203, 0.5176, 0.8467], ["O", "4e", 0.2264, 0.0903, 0.5982], ["O", "4e", 0.4774, 0.6062, 0.0903]]}}, "measured": ["Measured at an unlisted temperature: a = 9.382 Å, b = 5.709 Å, c = 11.132 Å and β = 115.11° (Weil and Stöger, Acta Crystallographica C, 2008; COD 2016767). The relaxed volume is 17.0% larger. In the measured cell, the relaxed fractional coordinates put every atom within 0.31 Å of its measured place."], "notes_on_the_results": {"notes": ["Relaxed CaTe₂O₅: space group P2_1/c, 32 atoms in the primitive cell, 19.74 Å³ per atom, 3.95 g/cm³", "Neighbours: Ca has 6 O at 2.35 to 2.51 Å. Te1 has 3 O (1 at 1.88, 1 at 1.90 and 1 at 2.03 Å) [TeO₃ trigonal pyramid]. Te2 has 4 O at 1.89 to 2.27 Å. O1 and O2 have 1 Te at 1.88 to 1.90 Å and 2 Ca at 2.35 to 2.44 Å. O3 has 1 Te at 1.89 Å and 1 Ca at 2.45 Å. O4 has 2 Te at 2.03 and 2.08 Å (121° apart) and 1 Ca at 2.51 Å. O5 has 2 Te at 1.93 and 2.27 Å (104° apart). The shortest Ca–Ca distance is 3.79 Å.", "Formation energy: −1.657 eV per atom, from fcc Ca (space group Fm-3m), trigonal Te (space group P3_121) and O₂ molecules.", "Magnetism: no moments survive from a start with parallel spins.", "Band gap (BLYP): 3.70 eV, indirect, from a point near k = (0.37, 0.13, 0.17) to a point near k = (0, 0.13, 0). The least direct gap is 3.72 eV, at Γ. Here k is in the reciprocal axes of the conventional cell."]}, "run_times": {"this_calculation": ["The learned potential PET-MAD, first guess at the structure, which DFT may not use (32 atoms): 17 s on 4 vCPUs (AMD EPYC).", "BLYP single point (32 atoms, 16 k-points, spin-polarised): 48 s on 4 vCPUs (Intel Xeon).", "BLYP single point (32 atoms, 60 k-points): 16 s on 16 vCPUs (AMD EPYC).", "BLYP relaxation, 2 runs (32 atoms, 16 k-points): 6 s (2 steps) and 25 s (10 steps) on 16 vCPUs.", "BLYP single point with band energies, 2 runs (32 atoms, 16 k-points): 12 s (bands at 21 k-points) and 32 s (bands at 56 k-points) on 16 vCPUs.", "BLYP single point with band energies, 2 runs (32 atoms, 16 k-points, bands at 8 k-points): 20 to 21 s each on 4 vCPUs (Intel Xeon).", "Together these used 31 vCPU-minutes."]}}